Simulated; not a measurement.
{"formula": "TbBi2O4Br", "space_group": "P4/mmm", "property": "electric field gradients and quadrupole couplings", "method": {"name": "r²SCAN", "program": "our DFT code", "known_error": "In our tests on 74 crystals, 83 quadrupole couplings of various elements lay typically 10% from the measured ones, and within 25% four times in five, though small ones can be far off."}, "notes": ["The gradients are for atoms at rest. Vzz is the tensor's principal value of largest size. A coupling is the size of eQVzz/h, for the isotope's tabulated quadrupole moment Q (Stone, IAEA, INDC(NDS)-0833, 2021, and for Bi arXiv:2503.19488). The gradients are calculated with harder PAW data than usual, which can change the gradients at elements other than Bi by about a tenth.", "Spin–orbit coupling is left out, which can move the gradients at and beside Bi. In our tests it moved some heavy elements' by next to nothing, and Bi's in Bi₂Se₃ by over half.", "Any hyperfine field from the 4f moments of Tb is left out.", "The remaining notes are on the crystal's structure and ground state.", "Tb is calculated as trivalent, with its 4f electrons held in the core, so their moment and levels are left out. Its PAW file is pslibrary's, regenerated with an added f projector that was set by agreement with VASP.", "Tb's filled 4f level can really lie above the anions' bands, and narrow the gap greatly.", "The gap in r²SCAN is typically 20 to 30% too narrow, by our tests.", "With spin–orbit coupling a gap in r²SCAN is usually too narrow, so it needn't be nearer the real one than the gap without.", "The ground state's values with spin–orbit coupling are our DFT code's without it, plus the changes that VASP finds in r²SCAN, since our DFT code can't add it with our PAW files that hold 4f electrons in the core."], "caution": "Some of these results are doubtful; see the notes after them.", "structure": {"cell": {"a": 3.886, "c": 9.265}, "sites": [["Tb", "1a", 0, 0, 0], ["Bi", "2h", 0.5, 0.5, 0.2683], ["O", "4i", 0, 0.5, 0.1497], ["Br", "1b", 0, 0, 0.5]], "relaxed_in": "r²SCAN", "starting_structure": "a measured one from the Crystallography Open Database"}, "values": {"sites": {"Tb": {"Vzz_1e21_V_per_m2": null}, "Bi": {"Vzz_1e21_V_per_m2": -22.8, "asymmetry": 0.0, "Vzz_axis": "along c", "isotope": "209Bi", "quadrupole_coupling_size_MHz": 232, "highest_NQR_line_MHz": 38.7}, "O": {"Vzz_1e21_V_per_m2": 6.67, "asymmetry": 0.9, "isotope": "17O", "quadrupole_coupling_size_MHz": 4.13, "highest_NQR_line_MHz": 1.11}, "Br": {"Vzz_1e21_V_per_m2": 3.77, "asymmetry": 0.0, "isotope": "79Br", "quadrupole_coupling_size_MHz": 28.1, "highest_NQR_line_MHz": 14.1}}}, "ground_state": {"method": "r²SCAN", "program": "our DFT code", "energy_above_hull_meV_per_atom": 0, "magnetic_order_without_4f_moments": "none"}, "notes_on_the_results": {"notes": ["In 10²¹ V/m², Vzz comes out as −4.61 (asymmetry 0.00) at Tb. That isn't given as a value, since the 4f electrons are frozen as a round shell, which leaves out their own gradient.", "By Löwdin's projections, Bi's p orbital along the axis of Vzz holds 0.67 electrons, and the two across it 0.54 each on average. These counts move charge from anions to cations, so they compare only between sites with like neighbours, and to about 0.03 electron. In our tests an imbalance of under 0.2 electron followed the gradient poorly.", "Where the asymmetry is near 1, Vzz's sign and axis say little.", "The remaining notes are on the crystal's structure and ground state.", "The ground state's band edges weren't searched for again with spin–orbit coupling, so its gap with that may be too wide."]}, "run_times": {"this_property": ["Our DFT code, r²SCAN single point with electric field gradients (8 atoms, 256 k-points, 800 eV cutoff): 14 s on 4 vCPUs (AMD EPYC).", "Our DFT code, r²SCAN single point (8 atoms, 256 k-points): 9 s on 4 vCPUs (AMD EPYC).", "Together these used 92 vCPU-seconds."]}}